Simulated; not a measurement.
{"material": "amorphous SiO₂/largely crystalline HfO₂ with an oxide layer of 75% In and 25% Ta", "family": "dipole layers between amorphous silica and largely crystalline hafnia", "design": {"dopant": "Ta", "codopant": "In", "share": 75}, "added_cations_1e14_per_cm2": {"In": 5.44, "Ta": 1.81}, "method": "Learned potentials made this structure. NEP89 quenched the two films, and PET-MAD relaxed them, and then, with every mass set to 25 u, melted the middle of the stack at 5000 K, held it at 3200 K for 4.5 ps, cooled it to 1400 K in 9 ps and then to 100 K, and relaxed it. r²SCAN at 500 eV (PAW, Γ point, dipole correction) then relaxed it for up to 12 steps, towards 0.12 eV/Å. Atoms tagged 0 stayed where the potentials put them, and those tagged 2 moved as one body. The undoped stacks' and crystalline oxides' values were calculated beforehand in the DFT code, with the same PAW files. A threshold shift is the vacuum step of a blank, which is the same stack with a layer of HfO₂, less this stack's.", "check_against_measurements": "This method missed its check: for six elements, differences between mean shifts were 0.32 V off, where 0.25 was allowed and predicting no change gives 0.44. That supports a large change's direction, and not its size. The other quantities are unchecked. No measured shift was compared for In.", "limits": "There is no silicon channel, gate metal or fixed charge, and the layer was put at the interface by hand. The potentials have no explicit long-range electrostatics. PET-MAD's energies favour large dipoles more than r²SCAN's do, so it probably exaggerates differences between layers. The slab's free faces can set its gap. The melt's height is fixed by an assumed volume for each oxide, which the added thickness mostly repeats.", "note": "This is one small glass. Its step scatters from glass to glass by 0.6 to 1.2 V, depending on the layer, so only the mean of many is a prediction. A state's shares are as the DFT code divides it among the atoms, and another division would give other shares.", "zero_of_the_shifts": "The blank only adds HfO₂ to HfO₂, which should shift nothing, yet its vacuum step lies 0.26 ± 0.05 V from that of the stack with no layer, for an unknown cause. So the zero of these shifts is unsure by about that much, and those from the blank were mostly more negative than the measured ones. This layer's mean shift is negative from the blank and positive from the stack with no layer, so the calculation doesn't show which way it moves a threshold.", "threshold_shift_of_all_cells_V": {"mean": -0.159, "standard_error": 0.066, "cells": 127, "mean_from_the_stack_with_no_layer": 0.106}, "r2SCAN": {"vacuum_step_hafnia_less_silica_eV": -1.541, "slab_gap_eV": 3.051, "highest_filled_state_shares": {"Si": 0.0, "O": 0.92, "Hf": 0.05, "In": 0.03, "Ta": 0.0}, "lowest_empty_state_shares": {"Si": 0.01, "O": 0.55, "Hf": 0.09, "In": 0.35, "Ta": 0.01}, "threshold_shift_V": 0.137, "largest_force_left_eV_per_angstrom": 0.075, "dopants": {"In": {"effective_coordination_number": 4.64, "oxygen_bond_angstrom": 2.125, "share_of_its_oxygens_on_Si": 0.1, "share_of_its_oxygens_on_Hf": 0.76}, "Ta": {"effective_coordination_number": 4.79, "oxygen_bond_angstrom": 1.94, "share_of_its_oxygens_on_Si": 0.18, "share_of_its_oxygens_on_Hf": 0.64}}, "Si_O_Si_bridges": 46, "oxygens_on_one_Si": 4, "O_O_bonds": 0}, "structure_from_the_learned_potentials": {"cell_angstrom": [10.5, 10.5, 29.0], "elements": "Si O Si O O Si Si O Si O O O O Si O Si O O O O Si O Si O O Si Si Si O O O O Si O O Si O O O Si O O O Si O Si O O O O O O O Si Si O O O O O O O Si Si Si O Si O O Si O O O Hf O O O Hf Hf O Hf O O O O O O O O O O Hf O O O Hf O O O Hf O O O O O Hf O O O Hf O Hf O Hf Hf O Hf O O O O O Hf Hf O Hf Hf O O O Hf O Hf Hf O O Hf O O O Hf O Hf Hf O In Ta O O In In O In O O O In Ta O O O O O O In O", "tags": "0000110001101111111110100001111010101101010011010100110011100000000011001221112122121221222111111121221122212212212212111222111122122112212221111111111111111111111111", "positions_angstrom": [[4.75, 7.036, 8.536], [2.42, 5.132, 5.79], [0.911, 1.338, 6.055], [9.968, 1.146, 5.286], [8.207, 0.816, 11.943], [7.187, 5.517, 9.167], [4.015, 5.354, 6.168], [6.361, 6.863, 8.746], [9.177, 10.267, 5.719], [9.985, 7.948, 9.487], [5.529, 0.952, 11.776], [8.077, 5.046, 7.888], [1.814, 3.593, 12.583], [4.186, 0.672, 10.883], [6.0, 4.591, 9.823], [9.561, 8.008, 11.081], [2.752, 4.327, 10.244], [10.28, 6.62, 11.633], [4.532, 0.759, 9.297], [1.958, 8.669, 9.692], [1.598, 4.755, 9.228], [4.184, 5.686, 7.776], [3.103, 8.264, 10.807], [8.884, 2.545, 8.001], [4.571, 6.675, 5.38], [6.017, 2.934, 6.143], [1.333, 4.062, 6.384], [6.93, 1.604, 11.29], [2.793, 7.412, 12.116], [8.145, 6.157, 14.096], [3.701, 9.703, 11.29], [9.097, 10.41, 7.359], [0.305, 3.059, 12.831], [2.568, 8.235, 5.399], [3.079, 1.805, 11.195], [8.727, 3.839, 7.027], [10.079, 9.457, 11.664], [7.011, 1.326, 9.677], [7.56, 3.459, 5.938], [9.727, 5.209, 11.028], [10.188, 4.301, 6.39], [6.969, 3.17, 11.695], [1.618, 2.688, 5.549], [0.97, 7.788, 8.752], [1.586, 6.304, 8.813], [9.734, 0.51, 11.384], [4.386, 8.223, 7.476], [0.156, 1.569, 12.193], [6.209, 0.022, 7.394], [9.805, 0.8, 9.802], [0.701, 8.116, 7.217], [10.209, 9.089, 5.198], [0.163, 4.476, 9.927], [3.031, 3.393, 11.524], [6.171, 10.5, 5.764], [0.667, 1.459, 7.654], [8.307, 5.528, 10.349], [4.482, 3.863, 12.034], [4.186, 7.384, 9.978], [5.818, 1.536, 5.303], [7.659, 10.104, 5.189], [1.819, 3.884, 7.905], [4.148, 8.184, 5.853], [5.887, 1.155, 8.504], [1.2, 8.951, 5.913], [4.926, 4.071, 5.75], [9.696, 1.158, 8.245], [5.078, 9.391, 5.263], [9.658, 4.102, 12.232], [5.903, 4.405, 11.45], [1.77, 10.483, 5.924], [5.759, 2.565, 7.713], [1.179, 0.826, 20.097], [4.345, 2.519, 23.387], [0.345, 9.523, 21.799], [6.844, 4.25, 20.208], [4.079, 6.073, 17.248], [3.099, 0.847, 17.804], [7.011, 7.769, 22.284], [4.326, 7.553, 19.491], [4.348, 6.018, 23.386], [3.202, 0.77, 23.809], [3.818, 1.514, 19.54], [5.644, 7.768, 23.756], [9.576, 7.872, 19.624], [0.347, 6.021, 21.798], [5.596, 9.522, 21.8], [10.391, 3.178, 14.38], [0.392, 4.269, 23.753], [8.121, 2.519, 21.995], [8.124, 6.02, 21.993], [0.92, 9.548, 15.813], [6.732, 7.628, 20.224], [7.113, 9.246, 18.373], [1.594, 7.807, 20.124], [5.6, 5.948, 19.669], [8.976, 3.66, 16.535], [9.599, 4.341, 19.809], [8.452, 4.27, 23.806], [0.168, 6.113, 19.623], [5.593, 2.521, 21.8], [3.203, 7.77, 23.808], [6.608, 0.732, 20.018], [9.945, 8.238, 16.462], [0.342, 2.518, 21.796], [9.597, 2.518, 23.383], [3.201, 4.27, 23.811], [1.564, 9.253, 14.044], [5.643, 4.268, 23.756], [9.6, 9.518, 23.387], [4.337, 4.321, 19.491], [9.596, 6.018, 23.384], [0.395, 0.77, 23.756], [5.783, 6.221, 16.165], [1.76, 4.27, 22.283], [2.873, 9.52, 21.996], [7.809, 0.704, 18.26], [5.596, 6.019, 21.799], [1.74, 0.868, 16.258], [1.556, 6.178, 18.124], [1.585, 4.341, 20.152], [8.454, 0.771, 23.811], [4.347, 9.52, 23.385], [7.01, 0.77, 22.285], [9.834, 0.406, 15.427], [5.588, 9.238, 19.624], [8.204, 4.206, 18.341], [6.297, 4.476, 15.451], [2.87, 2.52, 21.998], [2.874, 6.018, 21.996], [0.396, 2.704, 19.694], [5.643, 0.771, 23.758], [1.76, 0.769, 22.281], [0.402, 9.462, 19.648], [6.598, 5.493, 18.008], [8.122, 9.52, 22.002], [1.762, 7.77, 22.282], [1.46, 2.879, 17.898], [8.453, 7.767, 23.81], [0.394, 7.771, 23.754], [7.009, 4.27, 22.282], [2.707, 8.169, 16.08], [2.879, 7.788, 18.039], [5.415, 2.608, 19.717], [7.309, 2.25, 14.335], [7.978, 0.283, 14.575], [7.035, 7.294, 13.192], [4.186, 2.212, 16.874], [6.719, 2.642, 18.128], [3.181, 7.984, 14.031], [0.08, 2.219, 16.26], [4.245, 9.694, 18.116], [6.011, 2.458, 16.007], [5.255, 7.217, 14.349], [6.23, 5.785, 12.188], [1.634, 9.46, 18.031], [8.328, 4.098, 14.553], [8.65, 7.97, 17.734], [7.032, 0.627, 16.45], [8.013, 7.874, 11.579], [7.264, 7.484, 16.545], [9.28, 2.125, 18.613], [9.154, 6.09, 18.074], [9.443, 9.989, 18.334], [2.783, 4.478, 18.169], [7.325, 9.004, 13.896]]}, "structure_after_r2SCAN": {"cell_angstrom": [10.5, 10.5, 29.0], "elements": "Si O Si O O Si Si O Si O O O O Si O Si O O O O Si O Si O O Si Si Si O O O O Si O O Si O O O Si O O O Si O Si O O O O O O O Si Si O O O O O O O Si Si Si O Si O O Si O O O Hf O O O Hf Hf O Hf O O O O O O O O O O Hf O O O Hf O O O Hf O O O O O Hf O O O Hf O Hf O Hf Hf O Hf O O O O O Hf Hf O Hf Hf O O O Hf O Hf Hf O O Hf O O O Hf O Hf Hf O In Ta O O In In O In O O O In Ta O O O O O O In O", "tags": "0000110001101111111110100001111010101101010011010100110011100000000011001221112122121221222111111121221122212212212212111222111122122112212221111111111111111111111111", "positions_angstrom": [[4.75, 7.036, 8.536], [2.42, 5.132, 5.79], [0.911, 1.338, 6.055], [9.968, 1.146, 5.286], [8.209, 0.792, 11.922], [7.179, 5.509, 9.158], [4.015, 5.354, 6.168], [6.361, 6.863, 8.746], [9.177, 10.267, 5.719], [9.986, 7.928, 9.474], [5.534, 0.934, 11.765], [8.077, 5.046, 7.888], [1.82, 3.57, 12.554], [4.19, 0.649, 10.877], [5.99, 4.569, 9.788], [9.555, 7.986, 11.061], [2.764, 4.313, 10.226], [10.267, 6.599, 11.619], [4.538, 0.741, 9.294], [1.956, 8.686, 9.676], [1.606, 4.758, 9.223], [4.184, 5.686, 7.776], [3.088, 8.258, 10.793], [8.884, 2.545, 8.001], [4.571, 6.675, 5.38], [6.017, 2.934, 6.143], [1.333, 4.062, 6.384], [6.933, 1.59, 11.277], [2.75, 7.388, 12.082], [8.135, 6.131, 14.035], [3.71, 9.68, 11.297], [9.097, 10.41, 7.359], [0.316, 3.03, 12.803], [2.568, 8.235, 5.399], [3.083, 1.782, 11.18], [8.727, 3.839, 7.027], [10.076, 9.431, 11.648], [7.016, 1.325, 9.667], [7.56, 3.459, 5.938], [9.723, 5.188, 11.01], [10.188, 4.301, 6.39], [6.97, 3.16, 11.67], [1.618, 2.688, 5.549], [0.97, 7.788, 8.752], [1.6, 6.31, 8.823], [9.738, 0.485, 11.369], [4.386, 8.223, 7.476], [0.166, 1.542, 12.169], [6.209, 0.022, 7.394], [9.805, 0.786, 9.794], [0.701, 8.116, 7.217], [10.209, 9.089, 5.198], [0.17, 4.472, 9.912], [3.036, 3.37, 11.497], [6.171, 10.5, 5.764], [0.667, 1.459, 7.654], [8.297, 5.492, 10.343], [4.485, 3.84, 12.011], [4.181, 7.384, 9.973], [5.818, 1.536, 5.303], [7.659, 10.104, 5.189], [1.819, 3.884, 7.905], [4.148, 8.184, 5.853], [5.887, 1.155, 8.504], [1.2, 8.951, 5.913], [4.926, 4.071, 5.75], [9.696, 1.158, 8.245], [5.078, 9.391, 5.263], [9.661, 4.07, 12.206], [5.896, 4.385, 11.413], [1.77, 10.483, 5.924], [5.759, 2.565, 7.713], [1.265, 0.785, 19.965], [4.419, 2.488, 23.292], [0.419, 9.491, 21.704], [6.922, 4.217, 20.115], [4.089, 6.031, 17.124], [3.098, 0.807, 17.776], [7.085, 7.738, 22.19], [4.405, 7.495, 19.374], [4.422, 5.986, 23.291], [3.276, 0.738, 23.714], [3.889, 1.465, 19.491], [5.718, 7.736, 23.662], [9.635, 7.838, 19.543], [0.421, 5.99, 21.704], [5.67, 9.49, 21.706], [10.413, 3.148, 14.349], [0.466, 4.237, 23.659], [8.195, 2.488, 21.901], [8.198, 5.988, 21.899], [0.927, 9.53, 15.742], [6.802, 7.593, 20.121], [7.149, 9.232, 18.281], [1.664, 7.782, 20.025], [5.672, 5.909, 19.588], [8.975, 3.648, 16.449], [9.67, 4.293, 19.707], [8.526, 4.238, 23.712], [0.212, 6.078, 19.535], [5.667, 2.489, 21.705], [3.277, 7.739, 23.713], [6.685, 0.706, 19.935], [9.955, 8.189, 16.361], [0.416, 2.487, 21.701], [9.671, 2.487, 23.289], [3.275, 4.238, 23.717], [1.607, 9.28, 13.98], [5.717, 4.237, 23.662], [9.674, 9.487, 23.292], [4.403, 4.286, 19.402], [9.67, 5.987, 23.289], [0.469, 0.739, 23.661], [5.806, 6.169, 16.074], [1.834, 4.238, 22.188], [2.947, 9.489, 21.902], [7.863, 0.674, 18.168], [5.67, 5.987, 21.704], [1.733, 0.839, 16.237], [1.581, 6.139, 18.037], [1.656, 4.309, 20.063], [8.528, 0.74, 23.716], [4.421, 9.488, 23.291], [7.084, 0.738, 22.191], [9.849, 0.381, 15.349], [5.64, 9.203, 19.539], [8.244, 4.184, 18.258], [6.301, 4.424, 15.359], [2.944, 2.489, 21.903], [2.948, 5.987, 21.902], [0.465, 2.674, 19.6], [5.717, 0.74, 23.663], [1.834, 0.737, 22.187], [0.452, 9.423, 19.552], [6.62, 5.432, 17.907], [8.196, 9.488, 21.908], [1.836, 7.738, 22.188], [1.532, 2.852, 17.826], [8.527, 7.735, 23.716], [0.468, 7.739, 23.66], [7.083, 4.238, 22.188], [2.734, 8.153, 16.0], [2.92, 7.746, 17.958], [5.471, 2.569, 19.634], [7.323, 2.21, 14.252], [7.998, 0.25, 14.492], [7.033, 7.268, 13.133], [4.227, 2.108, 16.823], [6.769, 2.602, 18.043], [3.209, 7.986, 13.973], [0.077, 2.191, 16.225], [4.249, 9.647, 18.082], [6.035, 2.41, 15.939], [5.27, 7.186, 14.286], [6.214, 5.775, 12.129], [1.647, 9.391, 17.921], [8.327, 4.056, 14.466], [8.681, 7.94, 17.652], [7.078, 0.59, 16.372], [8.002, 7.856, 11.513], [7.277, 7.442, 16.488], [9.373, 2.079, 18.478], [9.174, 6.061, 18.016], [9.489, 9.948, 18.245], [2.842, 4.457, 18.079], [7.303, 8.984, 13.829]]}, "run_times": ["melt and quench of 2 cells with the learned potential PET-MAD, 64 runs (166 atoms): 2,047 to 6,101 s each on 4 vCPUs (AMD EPYC, Intel Xeon).", "r²SCAN relaxation, 128 runs (166 atoms): 127 to 1,337 s each on 16 vCPUs (AMD EPYC, Intel Xeon).", "HSE06 single point, 4 runs (166 atoms): 655 to 1,292 s each on 16 vCPUs (AMD EPYC, Intel Xeon)."]}